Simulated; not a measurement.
{"formula": "InRh3Te5", "space_group": "P2/m", "property": "relaxed structure and formation energy", "method": {"name": "r²SCAN", "program": "dft", "known_error": "On compounds other than oxides and halides in our tests, it missed measured formation enthalpies by 0.06 eV per atom and volumes by 1.6% on average. Its competing phases and elements may have used any of our builds. Put on one zero, their energies agreed within 0.13 meV per atom in nine of ten, but about one magnetic run in fifty ended in another state."}, "notes": ["A learned potential took the relaxation's first steps, and DFT finished it. No distortion of lower symmetry was looked for, except any that an order of spins or orbitals brings, so the crystal may be unstable against one.", "The values with spin–orbit coupling rest on a further run, with no atom moved. All the others leave it out.", "The hull is built from a list of measured and predicted phases of these elements, in the same method. Most of those were relaxed by a learned potential and then loosely by DFT, which in a few left the potential's cell as it was.", "In our tests the cohesive energies of 22 transition metals missed by 0.4 eV per atom on average, and a compound carries its elements' errors in proportion.", "The states at the Fermi level are averaged over about 0.1 eV.", "A label such as Rh1 counts that element's sites, in the structure's order.", "Our list of phases has no other structure of this formula, so none was compared."], "structure": {"cell": {"a": 5.46, "b": 3.981, "c": 19.497, "beta": 91.43}, "sites": [["In", "2m", 0.2318, 0, 0.2133], ["Rh", "1a", 0, 0, 0], ["Rh", "1h", 0.5, 0.5, 0.5], ["Rh", "2m", 0.0077, 0, 0.664], ["Rh", "2n", 0.4732, 0.5, 0.837], ["Te", "2m", 0.1981, 0, 0.8776], ["Te", "2m", 0.2188, 0, 0.5432], ["Te", "2n", 0.2728, 0.5, 0.7156], ["Te", "2n", 0.2851, 0.5, 0.0472], ["Te", "2n", 0.2853, 0.5, 0.3744]], "relaxed_in": "r²SCAN", "before_relaxation": {"source": "a guess, made by putting other elements into another crystal's structure, and relaxing or resizing it with learned potentials", "space_group": "P2/m", "cell": {"a": 5.437, "b": 4.002, "c": 19.547, "beta": 91.91}, "sites": [["In", "2m", 0.2332, 0, 0.2129], ["Rh", "1a", 0, 0, 0], ["Rh", "1h", 0.5, 0.5, 0.5], ["Rh", "2m", 0.0024, 0, 0.6657], ["Rh", "2n", 0.4762, 0.5, 0.8373], ["Te", "2m", 0.1953, 0, 0.8773], ["Te", "2m", 0.22, 0, 0.5433], ["Te", "2n", 0.2697, 0.5, 0.7163], ["Te", "2n", 0.2857, 0.5, 0.0458], ["Te", "2n", 0.2876, 0.5, 0.3738]]}}, "values": {"formation_energy_eV_per_atom": -0.482, "energy_above_hull_meV_per_atom": 0, "cohesive_energy_eV_per_atom": 3.82, "band_gap_eV": 0.0, "states_at_fermi_level_per_eV_per_atom": 0.39, "unenhanced_sommerfeld_coefficient_mJ_per_K2_per_mol_of_atoms": 0.92, "density_g_per_cm3": 8.32, "volume_Å3_per_atom": 23.54, "magnetic_order": "none", "formation_energy_with_spin_orbit_eV_per_atom": -0.474, "band_gap_with_spin_orbit_eV": 0.0, "states_at_fermi_level_with_spin_orbit_per_eV_per_atom": 0.4, "dimensions_of_bonding": 3, "is_polar": false, "nearest_neighbours_Å": {"Rh–Te": 2.58, "In–Rh": 2.75}, "neighbours": {"In": "3 Rh (1 at 2.75 and 2 at 2.76 Å) and 1 Te at 2.91 Å [5 more Te at 3.61 to 3.70 Å]", "Rh1 and Rh2": "6 Te at 2.64 to 2.69 Å [RhTe₆ octahedron, angles 83 to 97°]", "Rh3": "5 Te at 2.65 Å and 1 In at 2.75 Å", "Rh4": "4 Te (1 at 2.58, 1 at 2.59 and 2 at 2.63 Å) and 2 In at 2.76 Å [RhTe₄, with angles of 91, 93, 98 and 174°]", "Te1": "3 Rh (2 at 2.63 and 1 at 2.64 Å) and 1 In at 2.91 Å", "Te2, Te4 and Te5": "3 Rh at 2.59 to 2.69 Å and 1 Te at 2.89 to 3.02 Å", "Te3": "3 Rh (1 at 2.58 and 2 at 2.65 Å) and 1 Te at 3.02 Å"}, "shortest_distances_of_other_pairs_Å": {"In–In": 3.98, "Rh–Rh": 3.98}, "lowest_mixture_of_other_formulas": [{"formula": "RhTe2", "space_group": "C2/m", "share_of_atoms": 0.778, "formation_energy_eV_per_atom": -0.469, "structure_is_by_analogy": true}, {"formula": "RhIn", "space_group": "Pm-3m", "share_of_atoms": 0.148, "formation_energy_eV_per_atom": -0.515, "structure_is_from": "the Materials Project"}, {"formula": "InTe", "space_group": "P6_3/mmc", "share_of_atoms": 0.074, "formation_energy_eV_per_atom": -0.48, "structure_is_by_analogy": true}], "energy_above_that_mixture_meV_per_atom": -5}, "notes_on_the_results": {"notes": ["Through their 6 Te, Rh1 and Rh2 each share edges with 2 Rh, and corners with 8 Rh (Rh–Te–Rh 120 to 125°). Through its 5 Te, Rh3 shares edges with 2 Rh, and corners with 6 Rh (Rh–Te–Rh 120 to 124°). Through its 4 Te, Rh4 shares corners with 8 Rh (Rh–Te–Rh 98 to 125°). That count leaves out In.", "The formation energy is relative to tetragonal In, fcc Rh and trigonal Te.", "The RhTe₂ in the mixture lies 37 meV per atom below a measured form, which is in space group Pa-3 (COD 4124648).", "The relaxed crystal is itself among the listed phases, one built by analogy with a form of Rh₃SnTe₅.", "No lower state came from starting with parallel or opposed spins."]}, "run_times": {"relaxation_and_ground_state": ["The learned potential PET-MAD, first guess at the structure, which DFT may not use (18 atoms): 16 s on 4 vCPUs (AMD EPYC).", "r²SCAN single point (18 atoms, 24 k-points, spin-polarised): 39 s on 4 vCPUs (Intel Xeon).", "r²SCAN single point, 13 runs: from 8 s (18 atoms, 80 k-points, light settings) to 1.8 min (36 atoms, 40 k-points, spin-polarised, light settings) on 16 vCPUs, summing to 6.2 min.", "r²SCAN relaxation (18 atoms, 96 k-points, 5 steps): 29 s on 16 vCPUs (Intel Xeon).", "r²SCAN single point with band energies (18 atoms, 100 k-points, bands at 167 k-points): 33 s on 16 vCPUs (AMD EPYC).", "r²SCAN single point with density of states (18 atoms, 50 k-points, 400-point k-mesh for the density of states): 27 s on 16 vCPUs (AMD EPYC).", "r²SCAN+SOC single point with density of states (18 atoms, 50 k-points, 400-point k-mesh for the density of states): 89 s on 16 vCPUs (Intel Xeon).", "Together these used 2.5 vCPU-hours."]}}